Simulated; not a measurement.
{"formula": "NiGeO3", "space_group": "R-3", "property": "quasiparticle band gap", "method": {"name": "G₀W₀ from r²SCAN, without phonons or spin–orbit coupling, but for the values that name the coupling", "program": "VASP 6.6.1", "known_error": "In our tests on 16 magnetic insulators of 3d metals, G₀W₀ from r²SCAN missed the measured gap, mostly an optical one, by 0.35 eV on average and by 1.1 at worst, and was usually too narrow."}, "notes": ["The d orbitals of Ni are filled as in the ground state, but neither r²SCAN nor G₀W₀ has a U.", "Whether the gap is direct is judged in the zone of the magnetic cell, which is twice as large as the crystal's primitive cell and folds its bands.", "In our tests from r²SCAN on three crystals with straight Ni–O–Ni or Ni–F–Ni links, finding the basis's effect with parallel spins left the gap 0.2 to 0.35 eV too narrow.", "Excitations within a partly filled d shell can absorb light far below this gap.", "VASP gives the quasiparticle levels, in the ground state's magnetic order, and our own scripts extrapolate them in k-points and basis and interpolate them between k-points.", "The remaining notes are on the crystal's structure and ground state.", "r²SCAN+U can choose the wrong magnetic order, or give one to a crystal that really has none."], "caution": "Some of these results are doubtful; see the notes after them.", "values": {"band_gap_eV": 4.26, "gap_type": "indirect, but nearly direct", "least_direct_gap_eV": 4.27, "numerical_error_eV": 0.21, "band_gap_with_spin_orbit_eV": 4.26, "band_gap_in_r²SCAN_eV": 2.9, "quasiparticle_weight_at_valence_top": 0.7, "quasiparticle_weight_at_conduction_bottom": 0.82}, "structure": {"cell": {"a": 4.929, "c": 13.738}, "sites": [["Ni", "6c", 0, 0, 0.1448], ["Ge", "6c", 0, 0, 0.3469], ["O", "18f", 0.0185, 0.3736, 0.9231]], "relaxed_in": "r²SCAN+U (U = 2.4 eV on Ni)", "starting_structure": "a calculated one from the Alexandria database"}, "ground_state": {"method": "r²SCAN+U", "program": "our DFT code", "energy_above_hull_meV_per_atom": 25, "band_gap_eV": 3.7, "magnetic_order": "antiferromagnetic"}, "notes_on_the_results": {"notes": ["Other k-points, in another valley or along a flat band, lie so near an edge in energy that whether the gap is direct is too close to tell.", "By their charge within the atoms' spheres, at the nearest k-points that were calculated, the states at the top are 72% Ni d and 20% O p, and those at the bottom 27% O s and 24% Ge s. At the k-points that were calculated, the lowest empty level with 35% or more of its charge in d orbitals lies 0.79 eV above the bottom. It has 75% in them, with most on Ni. In r²SCAN a d level is the lowest. In these runs r²SCAN's own gap is 2.90 eV, and these two states lie 3.05 eV apart in it. The electrons' permittivity ε∞, in the RPA on r²SCAN's orbitals, is 4.3 on the finest mesh. The quasiparticles' weights Z are 0.70 at the top and 0.82 at the bottom.", "Convergence: meshes of 8 and 16 k-points, with the screening and the empty bands cut off at 100 eV, put the two edge states 4.33 eV apart. Extrapolating the mesh changes that by +0.01 eV, and extrapolating the basis by −0.09 eV. These steps are numerical, and only their sum is G₀W₀'s gap. The basis's effect was found on a coarse mesh, in the chemical cell with parallel spins, with cutoffs of up to 400 eV, and carried to these states by a fit on their orbitals. The gap's numerical error is about ±0.21 eV, mostly from the basis.", "With spin–orbit coupling and the spins along c, the gap is 4.26 eV and the lowest empty d level lies 0.79 eV above the bottom. The shifts are those of like states in self-consistent r²SCAN+U, at the edges' k-points and others near them in energy. That run has a U of 4 eV, starts from the collinear filling of the d orbitals, and tries no other."]}, "run_times": {"this_property": ["Our DFT code, r²SCAN+U single point with band energies (20 atoms, 256 k-points, bands at 2 k-points, spin-polarised): 18 s on 4 vCPUs (AMD EPYC)."]}}